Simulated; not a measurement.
{"formula": "KAu2AsS4", "space_group": "I222", "property": "electric field gradients and quadrupole couplings", "method": {"name": "r²SCAN+rVV10", "program": "dft", "known_error": "These runs use's own PAW data, which differ from the ground state's."}, "notes": ["The gradients are for atoms at rest. Vzz is the tensor's principal value of largest size. A coupling is the size of eQVzz/h, for the isotope's tabulated quadrupole moment Q (Stone, IAEA, INDC(NDS)-0833, 2021).", "Spin–orbit coupling is left out, which can move the gradients at and beside Au. In our tests it moved some heavy elements' by next to nothing, and Bi's in Bi₂Se₃ by over half."], "caution": "Some of these results are doubtful; see the notes after them.", "structure": {"cell": {"a": 6.229, "b": 7.889, "c": 8.194}, "sites": [["K", "2a", 0, 0, 0], ["Au", "4j", 0, 0.5, 0.1799], ["As", "2c", 0, 0, 0.5], ["S", "8k", 0.1949, 0.1664, 0.3418]], "relaxed_in": "r²SCAN+rVV10", "starting_structure": "a calculated one from the Alexandria database"}, "values": {"sites": {"K": {"Vzz_1e21_V_per_m2": -1.06, "asymmetry": 0.75, "isotope": "39K", "quadrupole_coupling_size_MHz": 1.54, "highest_NQR_line_MHz": 0.84}, "Au": {"Vzz_1e21_V_per_m2": -46.4, "asymmetry": 0.18, "Vzz_axis": "towards a neighbouring S", "isotope": "197Au", "quadrupole_coupling_size_MHz": 613, "highest_NQR_line_MHz": 308}, "As": {"Vzz_1e21_V_per_m2": -1.17, "asymmetry": 0.15, "isotope": "75As", "quadrupole_coupling_size_MHz": 8.81, "highest_NQR_line_MHz": 4.42}, "S": {"Vzz_1e21_V_per_m2": 19.9, "asymmetry": 0.81, "isotope": "33S", "quadrupole_coupling_size_MHz": 33.3, "highest_NQR_line_MHz": 18.4}}}, "ground_state": {"method": "r²SCAN+rVV10", "program": "dft", "energy_above_hull_meV_per_atom": 50, "magnetic_order": "none"}, "notes_on_the_results": {"notes": ["By Löwdin's projections in the DFT code, Au's d orbitals hold 9.68 electrons, and dxy + dx²−y² − (dxz + dyz)/2 − dz² is +0.23, with z along the axis of Vzz. These counts move charge from anions to cations, so they compare only between sites with like neighbours, and to about 0.03 electron. A positive imbalance makes Vzz more positive, but uneven p orbitals, which aren't counted, often outweigh it.", "The gradient at Au is less sure than the known error says. Those of linear gold(I) were 11 to 38% too small, and those of square-planar gold(III) up to 1.9 mm/s off, most of all where the measured one is near zero.", "Where the asymmetry is near 1, Vzz's sign and axis say little.", "The remaining notes are on the crystal's structure and ground state.", "At its size, the gap in r²SCAN+rVV10 is typically 20 to 40% too narrow, by our tests, and can be under half the real one."]}, "run_times": {"this_property": ["r²SCAN+rVV10 single point with electric field gradients (8 atoms, 192 k-points): 38 s on 4 vCPUs (Intel Xeon).", "r²SCAN+rVV10 single point (8 atoms, 192 k-points): 38 s on 4 vCPUs (Intel Xeon).", "Together these used 5.1 vCPU-minutes."]}}